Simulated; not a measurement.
{"formula": "CoTiO3", "space_group": "R-3", "property": "relaxed structure and ground state", "method": {"name": "PBE", "program": "VASP 6.6.1", "in_general": "The crystal is relaxed with density functional theory in VASP, a plane-wave PAW code, using PBE, a GGA functional, with spin. DFT starts from a learned potential's guess (PET-MAD or PET-OMat) where that lies near the starting structure, and from the starting structure too where the guess goes far. A few collinear magnetic orders are tried wherever a moment survives, and the relaxation keeps the starting symmetry unless such an order lowers it. All this is at 0 K, for perfectly ordered crystals, without zero-point energy, spin–orbit coupling, a Hubbard U or long-range dispersion forces. VASP gives the energies, forces and stresses, and our own optimiser moves the atoms and the cell, with the stress corrected for the finite cutoff."}, "structure": {"cell": {"a": 5.064, "c": 13.998}, "sites": [["Co", "6c", 0, 0, 0.1477], ["Ti", "6c", 0, 0, 0.3553], ["O", "18f", 0.0179, 0.3665, 0.9202]], "relaxed_in": "PBE", "starting_structure": "a measured one from the Crystallography Open Database", "before_relaxation": {"space_group": "R-3", "cell": {"a": 5.065, "c": 13.92}, "sites": [["Co", "6c", 0, 0, 0.1451], ["Ti", "6c", 0, 0, 0.3535], ["O", "18f", 0.0203, 0.3777, 0.9217]]}}, "values": {"volume_Å3_per_atom": 10.36, "density_g_per_cm3": 4.96, "formation_energy_eV_per_atom": -2.085, "band_gap_eV": 0.16, "least_direct_gap_eV": 0.24, "magnetic_order": "antiferromagnetic", "net_spin_moment_μB_per_formula_unit": 0.0, "largest_atomic_spin_moment_μB": 2.43}, "measured": ["Measured at an unlisted temperature: a = 5.065 Å and c = 13.920 Å (Newnham et al., Acta Crystallographica 17, 240, 1964; COD 2310633). The relaxed volume is 0.5% larger. In the measured cell, the relaxed fractional coordinates put every atom within 0.06 Å of its measured place."], "notes_on_the_results": {"notes": ["Relaxed CoTiO₃: space group R-3, 10 atoms in the primitive cell, 10.36 Å³ per atom, 4.96 g/cm³", "Neighbours: Co has 6 O (3 at 2.05 and 3 at 2.15 Å) [CoO₆ octahedron, angles 78 to 100°]. Ti has 6 O (3 at 1.88 and 3 at 2.11 Å) [TiO₆ octahedron, uneven bonds, angles 80 to 103°]. O has 2 Ti at 1.88 and 2.11 Å and 2 Co at 2.05 and 2.15 Å. The shortest Co–Ti distance is 2.91 Å, Co–Co 2.97 Å and Ti–Ti 2.99 Å.", "Formation energy: −2.085 eV per atom, from ferromagnetic hcp Co (space group P6_3/mmc), hcp Ti (space group P6_3/mmc) and O₂ molecules.", "Magnetism: antiferromagnetic, with no net moment. Spins are parallel out to 2.97 Å, and opposed in all of the Co–Co pairs at 4.13 Å and in none at 5.06 Å. The spins form alternating (001) layers, 4.7 Å apart. The moments within atomic spheres, whose radii are about 0.4 of each atom's shortest bond and so grow with it, are Co ±2.43, Ti ±0.06, O ±0.08 μB.", "This is the lowest state found from ten collinear starts. On the structure relaxed from parallel spins, rougher runs with fewer k-points give the states these energies in meV per Co, by the share of Co–Co pairs that are opposed: this order (none at 2.97 Å and all at 4.13 Å), −6.2; parallel, 0; 1/6 at 2.97 Å and all at 4.13 Å, +5.9; 1/3 at 2.97 Å and all at 4.13 Å, +17.7; all at 2.97 Å and all at 4.13 Å, +60. With the full k-points, and relaxed only where that promised a gain, this state lies 6.7 meV per Co below parallel spins. This order promised next to none, so its structure is the one to which the parallel start relaxed. The list leaves out further states, from +36 up.", "Band gap (PBE): 0.16 eV, indirect. The least direct gap is 0.24 eV. That is in the zone of the magnetic cell, which is twice as large as the crystal's primitive cell and folds its bands."]}, "run_times": {"this_calculation": ["VASP, PBE single point, 10 runs (10 atoms): from 28 s (5×5×5 k-mesh, light settings) to 3.1 min (8×8×8 k-mesh, spin-polarised) on 16 vCPUs, summing to 13 min.", "VASP, PBE single point, 8 runs (spin-polarised): from 72 s (20 atoms, 75 k-points, light settings) to 21 min (40 atoms, 64 k-points, light settings) on 32 vCPUs, summing to 53 min.", "The learned potential PET-OMat, finite-difference Hessian to precondition DFT's relaxation, 2 runs (10 atoms): 8 to 10 s each on 4 vCPUs (AMD EPYC).", "VASP, PBE relaxation, 2 runs (10 atoms, 6×6×6 k-mesh): 3.6 min (5 steps) and 4.2 min (spin-polarised, 3 steps) on 16 vCPUs (AMD EPYC).", "VASP, PBE single point with band energies (20 atoms, 256 k-points, bands at 145 k-points, spin-polarised): 23 min on 32 vCPUs (Intel Xeon).", "Together these used 46 vCPU-hours."]}}